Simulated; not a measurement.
{"formula": "PrNi", "space_group": "Cmcm", "property": "relaxed structure and ground state", "method": {"name": "PBEsol", "program": "our DFT code", "in_general": "The crystal is relaxed with density functional theory in our DFT code, a plane-wave PAW code, using PBEsol, a GGA functional, with spin. DFT starts from a learned potential's guess (PET-MAD or PET-OMat) where that lies near the starting structure, and from the starting structure too where the guess goes far. A few collinear magnetic orders are tried wherever a moment survives, and the relaxation keeps the starting symmetry unless such an order lowers it. All this is at 0 K, for perfectly ordered crystals, without zero-point energy, spin–orbit coupling, a Hubbard U or long-range dispersion forces.", "caveats": ["Holding 4f in the core can leave false steps in formation energy against La and Lu, which keep it in the valence. We haven't measured them in PBEsol. A frozen 4f shell overstates the lanthanides' contraction. In our r²SCAN tests against measured cells, insulators' volumes were typically 2% too large with Pr or Nd and 1 to 2% too small with Dy to Tm, against 0.5% too large with Y, La or Lu.", "Our PAW files hold the 4f electrons of Pr in the core, as those of a trivalent ion, so its 4f moments and levels are left out unless a method treats that shell by name."]}, "notes": ["Pr is calculated as trivalent, with its 4f electrons held in the core, so their moment and levels are left out. Its PAW file is pslibrary's, regenerated by Quantum ESPRESSO 7.5's atomic code with an added f projector that was set by agreement with VASP.", "Holding 4f in the core can leave false steps in formation energy against La and Lu, which keep it in the valence. We haven't measured them in PBEsol. A frozen 4f shell overstates the lanthanides' contraction. In our r²SCAN tests against measured cells, insulators' volumes were typically 2% too large with Pr or Nd and 1 to 2% too small with Dy to Tm, against 0.5% too large with Y, La or Lu."], "values": {"volume_Å3_per_atom": 21.39, "density_g_per_cm3": 7.75, "formation_energy_eV_per_atom": -0.251, "band_gap_eV": 0.0, "magnetic_order_without_4f_moments": "none"}, "structure": {"cell": {"a": 3.818, "b": 10.529, "c": 4.257}, "sites": [["Pr", "4c", 0, 0.1382, 0.25], ["Ni", "4c", 0, 0.431, 0.25]], "relaxed_in": "PBEsol", "starting_structure": "a measured one from the Crystallography Open Database", "before_relaxation": {"space_group": "Cmcm", "cell": {"a": 3.831, "b": 10.543, "c": 4.369}, "sites": [["Pr", "4c", 0, 0.1382, 0.25], ["Ni", "4c", 0, 0.4276, 0.25]]}}, "measured": ["Measured at an unlisted temperature: a = 3.831 Å, b = 10.543 Å and c = 4.369 Å (Physical Review B 68, 134452, 2003; COD 1534001). The relaxed volume is 3.0% smaller. In the measured cell, the relaxed fractional coordinates put every atom within 0.04 Å of its measured place."], "notes_on_the_results": {"notes": ["Relaxed PrNi: space group Cmcm, 4 atoms in the primitive cell, 21.39 Å³ per atom, 7.75 g/cm³", "Neighbours: Pr has 7 Ni (2 at 2.90, 4 at 2.95 and 1 at 3.08 Å) and 8 Pr (2 at 3.61, 4 at 3.70 and 2 at 3.82 Å). Ni has 2 Ni at 2.58 Å (111° apart) and 7 Pr (2 at 2.90, 4 at 2.95 and 1 at 3.08 Å).", "Formation energy: −0.251 eV per atom, from double hcp Pr (space group P6_3/mmc) and ferromagnetic fcc Ni (space group Fm-3m).", "Magnetism: no moments. No lower state came from starting with parallel or opposed spins. Pr's 4f moment is left out, since its 4f electrons are held in the core.", "Band gap (PBEsol): none, so it is a metal. The density of states at the Fermi level, averaged over about 0.1 eV, is 0.80 per eV per atom."]}, "run_times": {"this_calculation": ["Our DFT code, PBEsol single point, 16 runs: from 2 s (4 atoms, 540 k-points, light settings) to 16 s (4 atoms, 420 k-points, spin-polarised, light settings) on 4 vCPUs (AMD EPYC), summing to 2.5 min.", "Our DFT code, PBEsol relaxation (4 atoms, 480 k-points, 8 steps): 19 s on 4 vCPUs (AMD EPYC).", "Our DFT code, PBEsol relaxation (4 atoms, 2,700 k-points, 7 steps): 21 s on 16 vCPUs (AMD EPYC).", "Our DFT code, PBEsol single point with band energies (4 atoms, 480 k-points, bands at 418 k-points): 8 s on 4 vCPUs (AMD EPYC).", "Together these used 18 vCPU-minutes."]}}